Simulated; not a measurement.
{"formula": "WMoSe4", "space_group": "Cmm2", "property": "Bader charges", "method": {"name": "r²SCAN+rVV10, with Bader's analysis of the density", "program": "our DFT code", "known_error": "In our tests on over 100 crystals, our DFT code's and VASP's mean charges of an element differed by 0.01 e in the median, and by about 0.3 e at most, in perchlorates, where our DFT code's match a calculation with all the electrons."}, "notes": ["A Bader charge is not an oxidation state: in a salt it's usually smaller, and in an alloy it also counts how the atoms share the space.", "Our own script averages the atoms' charges, and gives any maximum of the density on a bond between two like atoms of a non-metal or metalloid to those atoms.", "The values leave out spin–orbit coupling."], "caution": "The crystal's structure or ground state is in some doubt; see the notes after the results.", "values": {"mean_charges_e": {"W": 1.18, "Mo": 1.05, "Se": -0.56}, "mean_basin_volumes_Å3": {"W": 14.3, "Mo": 13.8, "Se": 24.5}}, "structure": {"cell": {"a": 3.311, "b": 13.329, "c": 5.713}, "sites": [["W", "2a", 0, 0, 0], ["Mo", "2b", 0, 0.5, 0.4978], ["Se", "4e", 0, 0.1247, 0.3323], ["Se", "4e", 0, 0.3756, 0.8327]], "relaxed_in": "r²SCAN+rVV10", "starting_structure": "a calculated one from the Open Quantum Materials Database"}, "ground_state": {"method": "r²SCAN+rVV10", "program": "our DFT code", "energy_above_hull_meV_per_atom": 6, "magnetic_order": "none"}, "notes_on_the_results": {"notes": ["The remaining notes are on the crystal's structure and ground state.", "Another structure of this formula, one from the Materials Project in space group P-6m2, lies 5 meV per atom below the crystal.", "At its size, the gap in r²SCAN+rVV10 is typically 20 to 40% too narrow, by our tests, and can be under half the real one."]}, "run_times": {"this_property": ["Our DFT code, r²SCAN+rVV10 single point with Bader charges (6 atoms, 360 k-points): 29 s on 4 vCPUs (AMD EPYC)."]}}